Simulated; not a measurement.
{"formula": "Pd8Pt2In", "space_group": "C2/m", "property": "plasma frequency and Fermi velocity", "method": {"name": "r²SCAN", "program": "The DFT code and BoltzTraP2 26.3.1", "known_error": "In our tests on 28 metals, its plasma frequencies missed the measured ones by 13% in the median and were mostly too high, most of all in the magnets Fe and FeSn, at 1.7 and 2.6 times the measured."}, "notes": ["The sums over the Fermi surface are at 300 K, without spin–orbit coupling. The plasma frequency is Drude's, unscreened. All electrons are taken to have one mean free path λ, which isn't calculated. Correlations that make electrons heavier are left out."], "caution": "Some of these results are doubtful; see the notes after them.", "structure": {"cell": {"a": 14.236, "b": 3.948, "c": 6.203, "beta": 104.89}, "sites": [["Pd", "4i", 0.0913, 0, 0.454], ["Pd", "4i", 0.1832, 0, 0.9085], ["Pd", "4i", 0.3632, 0, 0.8181], ["Pd", "4i", 0.4539, 0, 0.274], ["Pt", "4i", 0.274, 0, 0.3674], ["In", "2a", 0, 0, 0]], "relaxed_in": "r²SCAN", "starting_structure": "a calculated one from the Alexandria database"}, "values": {"plasma_frequency_eV": 3.98, "rms_fermi_velocity_1e5_m_per_s": 2.68, "resistivity_times_mean_free_path_1e-16_ohm_m2": 10.4, "lowest_plasma_frequency_eV": 3.74, "highest_plasma_frequency_eV": 4.24, "resistivity_times_mean_free_path_along_best_axis_1e-16_ohm_m2": 9.07, "resistivity_times_mean_free_path_along_worst_axis_1e-16_ohm_m2": 12.0}, "ground_state": {"method": "r²SCAN", "program": "dft", "energy_above_hull_meV_per_atom": 5, "magnetic_order": "none"}, "notes_on_the_results": {"notes": ["The plasma frequency is 4.24 eV along b, 3.95 at 25° from the normal to the ab plane and 3.74 at 5° from [10−1], with a root mean square of 3.98. On their own k-mesh, these sums have 1.30 states per eV and atom at the Fermi level.", "The resistivity times λ is 9.07 × 10⁻¹⁶ Ω m² along b, 10.6 at 30° from the normal to the ab plane and 12.0 at 9° from [10−1], with a harmonic mean of 10.4.", "A check of the slopes at some points suggests that the interpolation makes the plasma frequency about 5% too low."]}, "run_times": {"this_property": ["r²SCAN single point with band energies, 41 runs (11 atoms, 280 k-points): from 15 s (bands at 128 k-points) to 36 s (bands at 812 k-points) on 16 vCPUs (AMD EPYC), summing to 18 min.", "BoltzTraP2, band interpolation and Boltzmann transport, 4 runs (11 atoms): from 7 s (10 bands, 128 irreducible k-points) to 66 s (11 bands, 2,691 irreducible k-points) on 4 vCPUs (AMD EPYC), summing to 99 s.", "BoltzTraP2, band interpolation and Boltzmann transport, 2 runs (11 atoms, 11 bands): 2.9 min (7,454 irreducible k-points) and 13 min (15,425 irreducible k-points) on 32 vCPUs (AMD EPYC).", "Together these used 13 vCPU-hours."]}}